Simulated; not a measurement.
{"formula": "Ca10Al6Ge9", "space_group": "R-3m", "property": "vacancy", "of": {"defect": "Al vacancy", "site": ["Al", "18h", 0.0705, 0.9295, 0.6445], "charge": 0}, "method": {"name": "r²SCAN supercell, relaxed in a fixed cell", "program": "dft", "known_error": "In 25 pure metals the vacancy's energy was 0.3 eV from the measured one on average and up to 1.1 eV off, and five vacancies other than O's in compounds with a gap were 0.2 to 1.1 eV too low; no alloy or metallic compound was checked, and of magnetic compounds only two oxides, whose O vacancies were 0.3 and 0.9 eV too high."}, "notes": ["It is in a supercell of 100 atoms that repeats every 13.9 Å.", "In the compound the chemical potential of Al is at most its element's, and wherever it is lower, the vacancy costs less by as much.", "This functional tends to spread holes that may really be localised, with a distortion and a deep level, and no starting structure was made to localise a single one.", "Only the neutral defect was calculated, though in a crystal with a gap a charged one may cost less.", "An element's sites are numbered in the order in which the structure lists them."], "caution": "Some of these results are doubtful; see the notes after them.", "values": {"formation_energy_with_its_atom_put_in_its_element_eV": 1.07, "the_same_with_no_atom_moved_eV": 1.47, "element_as": "fcc Al (space group Fm-3m)", "change_of_net_moment_muB": null}, "structure": {"cell": {"a": 13.879, "c": 21.024}, "sites": [["Ca", "3a", 0, 0, 0], ["Ca", "3b", 0, 0, 0.5], ["Ca", "18f", 0.2917, 0, 0], ["Ca", "18g", 0.2916, 0, 0.5], ["Ca", "18h", 0.098, 0.902, 0.2464], ["Al", "18h", 0.0705, 0.9295, 0.6445], ["Al", "18h", 0.096, 0.904, 0.8733], ["Ge", "18h", 0.1065, 0.8935, 0.0978], ["Ge", "18h", 0.1082, 0.8918, 0.4038], ["Ge", "18h", 0.1344, 0.8656, 0.7558]], "relaxed_in": "r²SCAN", "starting_structure": "a calculated one from the Materials Project"}, "ground_state": {"method": "r²SCAN", "program": "dft", "energy_above_hull_meV_per_atom": 0, "magnetic_order": "none"}, "notes_on_the_results": {"notes": ["Of the sites that DFT relaxed, the cheapest is Al1. In the unrelaxed cell, electrons or holes crowd the bands, for which our own rough estimate has taken 0.41 eV off. Without such corrections, relaxing gains 0.58 eV.", "Relaxing moves the nearest atoms: 3 Ge by 0.08 Å outwards on average; 2 Al by 0.43 Å outwards. The distances that shorten by 0.4 Å or more, to under 3.6 Å, are 2 Al–Ge from 4.08 to 3.48 Å.", "It has no moment in this cell, where both spins share an odd number of electrons equally, though a lone vacancy would have at least one unpaired. The crystal's gap in r²SCAN is 0.16 eV, and the vacancy leaves 1.0 holes in the valence band or near it. Electrons or holes crowd the band of so small a cell, and an estimate of that, 0.17 eV, has been taken off the energy. Even so, the vacancy's energy can lie 0.5 eV from a lone one's.", "A learned potential (PET-OMat) gave DFT its first guesses. It also pushed the atoms around this vacancy to look for other minima, and the lowest that it reached in that way led DFT to a higher form. From the undistorted crystal, DFT reached the same energy. Also relaxed: Al1 from a pushed guess, 0.09 eV higher (its largest move is Al's 1.61 Å and its shortest new contact is Al–Ge at 2.65 Å); Al2, 0.73 eV higher (its largest move is Al's 0.96 Å and its shortest new contact is Al–Ge at 2.79 Å).", "The remaining notes are on the crystal's structure and ground state.", "In r²SCAN, a gap as narrow as this crystal's is often half the real one, or less."]}, "run_times": {"this_property": ["The learned potential PET-OMat, relaxations of a supercell with a vacancy (99 atoms, 2 defect positions): 1.9 min on 16 vCPUs (AMD EPYC).", "r²SCAN relaxation in a fixed cell, 7 runs (9 k-points): from 77 s (99 atoms, 6 steps) to 9.3 min (99 atoms, spin-polarised, 6 steps) on 16 vCPUs, summing to 28 min.", "r²SCAN single point, 15 runs: from 18 s (50 atoms, 18 k-points) to 11 min (99 atoms, 25 k-points, spin-polarised) on 16 vCPUs, summing to 49 min.", "Together these used 21 vCPU-hours.", "Its runs, timed or not, include those on the perfect crystal, but not any shared ones behind its element's energy."]}}